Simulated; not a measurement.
{"formula": "Sr2CeTa2N6", "space_group": "I4/mmm", "property": "relaxed structure and formation energy", "method": {"name": "r²SCAN", "program": "dft", "known_error": "On compounds other than oxides and halides in our tests, it missed measured formation enthalpies by 0.06 eV per atom and volumes by 1.6% on average. Its competing phases and elements may have used any of our builds. Put on one zero, their energies agreed within 0.13 meV per atom in nine of ten, but about one magnetic run in fifty ended in another state."}, "notes": ["A learned potential took the relaxation's first steps, and DFT finished it. No distortion of lower symmetry was looked for, except any that an order of spins or orbitals brings, so the crystal may be unstable against one.", "The values with spin–orbit coupling rest on a further run, with no atom moved. All the others leave it out.", "The hull is built from a list of measured and predicted phases of these elements, in the same method. Most of those were relaxed by a learned potential and then loosely by DFT, which in a few left the potential's cell as it was.", "In our tests the cohesive energies of 22 transition metals missed by 0.4 eV per atom on average, and a compound carries its elements' errors in proportion.", "A label such as N1 counts that element's sites, in the structure's order.", "The formation energy is relative to fcc Sr (ferromagnetic in r²SCAN, unlike the real metal; the moments lower that metal by about 8 meV per Sr atom), fcc Ce, bcc Ta and N₂ molecules.", "Our list of phases has no other structure of this formula, so none was compared.", "The gap in r²SCAN is typically 20 to 30% too narrow, by our tests."], "structure": {"cell": {"a": 3.981, "c": 20.696}, "sites": [["Sr", "4e", 0, 0, 0.1866], ["Ce", "2a", 0, 0, 0], ["Ta", "4e", 0, 0, 0.4022], ["N", "4e", 0, 0, 0.3115], ["N", "8g", 0, 0.5, 0.0718]], "relaxed_in": "r²SCAN", "before_relaxation": {"source": "a calculated one, made by putting other elements into a structure from the Materials Project or the Crystallography Open Database and relaxing it with the learned potential PET-OMat", "space_group": "I4/mmm", "cell": {"a": 4.003, "c": 20.783}, "sites": [["Sr", "4e", 0, 0, 0.1865], ["Ce", "2a", 0, 0, 0], ["Ta", "4e", 0, 0, 0.4027], ["N", "4e", 0, 0, 0.3114], ["N", "8g", 0, 0.5, 0.0717]]}}, "values": {"formation_energy_eV_per_atom": -1.535, "energy_above_hull_meV_per_atom": 0, "cohesive_energy_eV_per_atom": 6.28, "band_gap_eV": 1.15, "gap_is_direct": false, "least_direct_gap_eV": 1.34, "density_g_per_cm3": 7.71, "volume_Å3_per_atom": 14.91, "magnetic_order": "none", "formation_energy_with_spin_orbit_eV_per_atom": -1.534, "band_gap_with_spin_orbit_eV": 1.11, "least_direct_gap_with_spin_orbit_eV": 1.29, "dimensions_of_bonding": 3, "is_polar": false, "nearest_neighbours_Å": {"Ta–N": 1.88, "Ce–N": 2.48, "Sr–N": 2.58}, "neighbours": {"Sr": "9 N (1 at 2.58, 4 at 2.82 and 4 at 3.10 Å)", "Ce": "8 N at 2.48 Å and 8 Ta at 3.47 Å [CeN₈ cube]", "Ta": "5 N (1 at 1.88 and 4 at 2.06 Å), 4 Sr at 3.36 Å and 4 Ce at 3.47 Å", "N1": "1 Ta at 1.88 Å and 5 Sr (1 at 2.58 and 4 at 2.82 Å)", "N2": "2 Ta at 2.06 Å (150° apart), 2 Ce at 2.48 Å and 2 Sr at 3.10 Å"}, "shortest_distances_of_other_pairs_Å": {"Sr–Sr": 3.85, "Sr–Ce": 3.86, "Ce–Ce": 3.98, "Ta–Ta": 3.98}, "lowest_mixture_of_other_formulas": [{"formula": "Sr2TaN3", "space_group": "C2/c", "share_of_atoms": 0.545, "formation_energy_eV_per_atom": -1.357, "structure_is_from": "the Materials Project"}, {"formula": "CeTaN3", "space_group": "Pnma", "share_of_atoms": 0.455, "formation_energy_eV_per_atom": -1.554, "structure_is_from": "our own calculations"}], "energy_above_that_mixture_meV_per_atom": -89}, "notes_on_the_results": {"notes": ["Through its 9 N, Sr shares faces with 4 Sr, 1 Ce and 4 Ta, edges with 4 Sr, and corners with 4 Sr, 4 Ce and 1 Ta. Through its 8 N, Ce shares faces with 2 Sr, edges with 4 Ce and 8 Ta, and corners with 8 Sr. Through its 5 N, Ta shares faces with 4 Sr, edges with 4 Ce, and corners with 1 Sr and 4 Ta (Ta–N–Ta 150°).", "The relaxed crystal is itself among the listed phases, one from our own calculations.", "No moments survive from a start with parallel spins.", "The band gap is indirect, from a point near k = (0.33, 0.33, 0) to the zone-boundary point k = (0.5, 0, 0.5). The least direct gap lies at a point near k = (0.37, 0.37, 0). Here k is in the reciprocal axes of the conventional cell."]}, "run_times": {"relaxation_and_ground_state": ["r²SCAN single point, 3 runs (11 atoms): from 8 s (49 k-points) to 16 s (256 k-points) on 4 vCPUs (Intel Xeon), summing to 40 s.", "r²SCAN relaxation (11 atoms, 64 k-points, 6 steps): 12 s on 4 vCPUs (Intel Xeon).", "r²SCAN single point with band energies, 3 runs (11 atoms, 64 k-points): from 13 s (bands at 58 k-points) to 13 s (bands at 22 k-points) on 4 vCPUs (Intel Xeon), summing to 39 s.", "r²SCAN+SOC single point with band energies (11 atoms, 49 k-points, bands at 11 k-points): 19 s on 4 vCPUs (Intel Xeon).", "Together these used 7.3 vCPU-minutes."]}}